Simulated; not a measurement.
{"property": "core-level binding energies and their shifts (XPS)", "surface": "hydroxylated monoclinic ZrO₂(-111), with 4.5 bridging OH per nm²", "species": "Hacac (acetylacetone (enol)), after a reaction on the surface. It is split into C5H7O2 (bonded to the surface's Zr) and H (bonded to the surface's O). Within the adsorbate 1 O–H bond opened. Within the slab 2 Zr–O bonds opened and 1 Zr–O bond formed.", "structure_from": "r²SCAN+rVV10 in our DFT code relaxed it, after a search with a learned potential. That search was for the whole adsorbate and met this product on the way, so other products may lie lower, and the barrier to it wasn't calculated. In that functional it lies at -1.79 eV from the clean slab and the free adsorbate.", "series": ["Core levels of the products of the adsorption of the β-diketones on hydroxylated monoclinic ZrO₂(-111), with 4.5 bridging OH per nm², changing the end groups", "Core levels of the products of the adsorption of Hacac on hydroxylated crystalline oxides, changing the oxide", "Core levels of the products of the adsorption of Hacac on monoclinic ZrO₂(-111), changing how the surface is ended"], "slab": "The slab was cut from the bulk crystal, with 3 trilayers, of which the lowest is held. Water was split on it, at places that were sought with the learned potential PET-MAD and ranked in r²SCAN+rVV10. Its back has the same ending, which is held too. Here its cell has 20 H, 80 O, 36 Zr and 5 C in all, on 1.33 nm², which makes 0.75 of the added species per nm². Every OH bridges two Zr, whereas half of those on the like face of HfO₂ are terminal, so the two differ in their sites as well as their cation.", "definition": "A binding energy is the energy that takes one electron out of that atom's core shell, with the other electrons relaxed and the nuclei held, as in the main line of an X-ray photoelectron spectrum (XPS). It counts from the clean face's vacuum level, with the substrate's own lines held where they are on the clean face, as spectra are aligned in practice. A measured spectrum counts from the sample's Fermi level, and so lies several eV lower, so it's the distances between the lines here, the substrate's included, that compare with one. A shift is this line less the other, so that a positive one is a higher binding energy. Its initial-state part is the change in the depth of the shell's Kohn–Sham level without a hole, and its final-state part is the rest, which is negative where the hole is better screened. Satellites, multiplets and vibrations are left out.", "method": "Plane-wave PAW DFT in VASP 6.6.1, in r²SCAN, HSE06 and PBEsol, all on that one structure, with a cutoff of 450 eV, real-space projectors, Gaussian smearing of 0.05 eV, the Γ point, and the Coulomb kernel cut off across the vacuum. The PAW files are H, O, Zr_sv and C. Each energy is the difference of two self-consistent total energies, with and without the hole (ΔSCF). The hole is spherical and has no spin, and the rest of the core is frozen. The runs have no spin. The electron leaves the slab. Our own classical correction turns the thin slab, with a hole in every cell, into a thick solid with one hole. It treats the hole as a charge in a layered dielectric (after Komsa and Pasquarello, Phys. Rev. Lett. 110, 095505, 2013), whose permittivity is the slab's own answer to a field in r²SCAN. With a hole the bands' fillings are held, with few or no empty bands, so VASP's warnings of too few bands and of their order are expected. The energy is minimised until a step gains under 3 meV, or for at most 16 steps (twice, if those still gain over 30), in PBEsol from the ground state's orbitals, and then in each other functional from the last one's. That aims at the state which grows out of the ground state, though where the hole pulls an empty level down, electrons can drift into it. Charges are Bader's, from critic2, and count the hole's own. They're only a rough guide to a shift, since a hole makes its atom's basin swell, and the border between two atoms of one element moves easily. So a species' gain of Bader electrons overstates what the hole draws from the slab, most of all where its atom is bonded to the surface. A bond here is a distance within about 0.4 Å of the sum of two covalent radii.", "scale": "The calculation gives only differences, so each functional is made to match one measured line of each element, which no shift depends on: O 1s at 539.9 eV in H2O gas (as given by Ozaki et al., 2016); C 1s at 290.84 eV in CH4 gas (as given by Wang and Chong, 2025); Zr 3d5/2 at 178.8 eV from the Fermi level in zirconium (as given by the X-Ray Data Booklet), with HSE06 made to match r²SCAN on ZrCl4 gas instead. ", "known_errors": "Our lab check was on OH, water and small molecules on oxides, half of them on TiO₂. r²SCAN missed 14 measured shifts between two lines of one element in one sample by 0.30 eV on average, or 11% of their mean size (HSE06 by 0.31 eV and PBEsol by 0.29 eV), and by 1.1 at most, and had the right sign in 14 of the 14 of 0.2 eV or more. It missed 4 distances between lines of unlike elements by 0.34 eV on average, or 0.16% (HSE06 by 0.26 eV and PBEsol by 0.53 eV), and by 0.5 at most. That met our own marks. It had no case like this one, with such a species on this sort of substrate, so these values' errors may be larger. A transition metal's own line in a compound is less sure: r²SCAN missed 6 measured shifts of Ti, Cr, Fe and Co between gases by 0.45 eV on average, or 18% (HSE06 by 0.30 eV). The scale of Zr is set in a metallic crystal, and carries over to other materials less well. On such scales r²SCAN's binding energies of gases were off from measurements by -0.1 to +0.1 eV for Sn, -1.2 to -0.3 eV for Ti, -1.1 to -0.3 eV for Cr, +0.3 to +0.4 eV for Fe and +0.2 to +0.9 eV for Co (at most 0.3%), and no other element was tested. A distance between such a line and another element's has that error too, and shifts between like compounds should be surer. On the molecules by which we chose the PAW files, r²SCAN's shifts differed on average from those of all-electron PySCF, whose whole core relaxes, by 0.03 eV for O (2%; 8 molecules; 0.05 eV in the final-state part alone), 0.05 eV for C (1%; 10 molecules; 0.03 eV in the final-state part alone) and 0.05 eV for Zr (2%; 4 molecules; 0.05 eV in the final-state part alone). In tests on a few insulators and semiconductors, a line moved by 0.03 eV on average and 0.16 at most with the holes twice as far apart, at the same coverage (21 holes, in PBEsol); by 0.03 eV on average and 0.10 at most with a thicker slab (9 holes, in PBEsol); by 0.01 eV on average and 0.08 at most with a finer k-mesh (15 holes, in PBEsol); by 0.03 eV on average and 0.13 at most with a cutoff of 600 eV and exact projectors (9 holes, in r²SCAN). Between our thin slabs of one compound, the distance of the substrate's own lines from each other varies by up to about 0.4 eV (0.7 in SrTiO₃). No shift of a surface species from a free molecule was checked against measurements, and such a one also has the error of the face's vacuum level. The lines are for this coverage, and include the field of the species in the other cells. In three PBEsol tests outside metals, a quarter of the coverage moved a line by 0.14 to 0.37 eV, or 14 to 27% of the species' change to the vacuum level. A line also depends on its structure: bonds 0.02 Å shorter moved one molecule's Hf 4f by 0.22 eV.", "substrate": {"about": "Its own lines are of a hole on one atom near the clean slab's middle, which is only 5 Å under its outermost atoms, moved by their initial-state shifts to the mean of that element's atoms there.", "binding_energy_eV": {"Zr 3d5/2": {"r²SCAN": 186.1, "HSE06": 186.12, "PBEsol": 185.78}, "O 1s": {"r²SCAN": 534.66, "HSE06": 534.63, "PBEsol": 534.83}}, "standard_deviation_of_those_atoms'_levels_in_r²SCAN_eV": {"Zr": 0.05, "O": 0.22}, "electronic_permittivity_in_the_slab's_middle_in_r²SCAN": 4.9, "change_of_the_vacuum_level_from_the_clean_face's_in_r²SCAN_eV": -0.55}, "lines": [{"line": "O 1s", "atom": "O1", "which_is": "O in C5H7O2, bonded to C, and to 2 Zr of the surface", "atoms_like_it_with_itself": 1, "bond_lengths_ang": {"C": [1.28], "surface Zr": [2.24, 2.71]}, "height_over_the_clean_face's_outermost_heavy_atom_ang": 0.1, "binding_energy_eV": {"r²SCAN": 536.46, "HSE06": 536.41, "PBEsol": 536.52}, "shifts": [{"from": "the substrate's own line", "eV": {"r²SCAN": 1.8, "HSE06": 1.78, "PBEsol": 1.69}, "initial-state_part_in_r²SCAN_eV": 1.17, "final-state_part_in_r²SCAN_eV": 0.63}, {"from": "free Hacac's O bonded to C", "eV": {"r²SCAN": -0.76, "HSE06": -0.77, "PBEsol": -0.81}, "initial-state_part_in_r²SCAN_eV": 0.8, "final-state_part_in_r²SCAN_eV": -1.56}], "in_r²SCAN": {"bader_charge_without_and_with_the_hole_e": [-1.27, -0.77], "species'_gain_of_bader_electrons_with_the_hole": 0.19, "correction_for_the_hole's_images_already_included_eV": 2.56}}, {"line": "C 1s", "atom": "C2", "which_is": "C in C5H7O2, bonded to O and 2 C", "atoms_like_it_with_itself": 2, "bond_lengths_ang": {"O": [1.27], "C": [1.4, 1.5]}, "height_over_the_clean_face's_outermost_heavy_atom_ang": 2.0, "doubt": "Its energy was slow to settle, probably as electrons drifted into a level that the hole pulls down. So every functional's value may include some or all of that transfer, and a measured line may be split, or lie higher. ", "binding_energy_eV": {"r²SCAN": 291.71, "HSE06": 291.95, "PBEsol": 291.64}, "shifts": [{"from": "free Hacac's C bonded to O and 2 C (the mean of 2 such atoms, at 292.87 eV in r²SCAN)", "eV": {"r²SCAN": -1.15, "HSE06": -1.09, "PBEsol": -1.22}, "initial-state_part_in_r²SCAN_eV": 0.3, "final-state_part_in_r²SCAN_eV": -1.45}], "in_r²SCAN": {"bader_charge_without_and_with_the_hole_e": [0.76, -0.35], "species'_gain_of_bader_electrons_with_the_hole": 0.23, "range_of_the_like_atoms'_initial-state_shifts_from_this_one_eV": [0.0, 0.11], "correction_for_the_hole's_images_already_included_eV": 2.69}}, {"line": "O 1s", "atom": "O3", "which_is": "O in C5H7O2, bonded to C, and to Zr of the surface", "atoms_like_it_with_itself": 1, "bond_lengths_ang": {"C": [1.27], "surface Zr": [2.2]}, "height_over_the_clean_face's_outermost_heavy_atom_ang": 1.0, "binding_energy_eV": {"r²SCAN": 536.22, "HSE06": 536.19, "PBEsol": 536.3}, "shifts": [{"from": "the substrate's own line", "eV": {"r²SCAN": 1.56, "HSE06": 1.56, "PBEsol": 1.47}, "initial-state_part_in_r²SCAN_eV": 0.78, "final-state_part_in_r²SCAN_eV": 0.78}, {"from": "free Hacac's O bonded to C", "eV": {"r²SCAN": -0.99, "HSE06": -1.0, "PBEsol": -1.03}, "initial-state_part_in_r²SCAN_eV": 0.41, "final-state_part_in_r²SCAN_eV": -1.4}], "in_r²SCAN": {"bader_charge_without_and_with_the_hole_e": [-1.25, -0.75], "species'_gain_of_bader_electrons_with_the_hole": 0.2, "correction_for_the_hole's_images_already_included_eV": 2.63}}, {"line": "C 1s", "atom": "C4", "which_is": "C in C5H7O2, bonded to 3 H and C", "atoms_like_it_with_itself": 2, "bond_lengths_ang": {"H": [1.09, 1.09, 1.1], "C": [1.5]}, "height_over_the_clean_face's_outermost_heavy_atom_ang": 1.5, "binding_energy_eV": {"r²SCAN": 289.85, "HSE06": 289.91, "PBEsol": 289.78}, "shifts": [{"from": "free Hacac's C bonded to 3 H and C (the mean of 2 such atoms, at 291.05 eV in r²SCAN, which lie from 290.88 to 291.21)", "eV": {"r²SCAN": -1.2, "HSE06": -1.18, "PBEsol": -1.26}, "initial-state_part_in_r²SCAN_eV": 0.16, "final-state_part_in_r²SCAN_eV": -1.36}], "in_r²SCAN": {"bader_charge_without_and_with_the_hole_e": [-0.03, -1.15], "species'_gain_of_bader_electrons_with_the_hole": 0.14, "range_of_the_like_atoms'_initial-state_shifts_from_this_one_eV": [0.0, 0.11], "correction_for_the_hole's_images_already_included_eV": 2.67}}, {"line": "C 1s", "atom": "C5", "which_is": "C in C5H7O2, bonded to H and 2 C", "atoms_like_it_with_itself": 1, "bond_lengths_ang": {"H": [1.08], "C": [1.4, 1.4]}, "height_over_the_clean_face's_outermost_heavy_atom_ang": 2.1, "binding_energy_eV": {"r²SCAN": 289.0, "HSE06": 289.03, "PBEsol": 289.06}, "shifts": [{"from": "free Hacac's C bonded to H and 2 C", "eV": {"r²SCAN": -1.14, "HSE06": -1.13, "PBEsol": -1.18}, "initial-state_part_in_r²SCAN_eV": 0.19, "final-state_part_in_r²SCAN_eV": -1.33}], "in_r²SCAN": {"bader_charge_without_and_with_the_hole_e": [-0.01, -1.24], "species'_gain_of_bader_electrons_with_the_hole": 0.17, "correction_for_the_hole's_images_already_included_eV": 2.72}}, {"line": "Zr 3d5/2", "atom": "Zr6", "which_is": "surface Zr bonded to 6 O, and to 2 O of the species", "atoms_like_it_with_itself": 1, "bond_lengths_ang": {"O": [2.13, 2.19, 2.21, 2.22, 2.22, 2.23], "species O": [2.2, 2.71]}, "height_over_the_clean_face's_outermost_heavy_atom_ang": -1.1, "binding_energy_eV": {"r²SCAN": 186.56, "HSE06": 186.62, "PBEsol": 186.2}, "shifts": [{"from": "the substrate's own line", "eV": {"r²SCAN": 0.45, "HSE06": 0.5, "PBEsol": 0.42}, "initial-state_part_in_r²SCAN_eV": 0.43, "final-state_part_in_r²SCAN_eV": 0.02}], "in_r²SCAN": {"bader_charge_without_and_with_the_hole_e": [2.72, 2.75], "correction_for_the_hole's_images_already_included_eV": 2.34}}, {"line": "O 1s", "atom": "O7", "which_is": "surface O bonded to 2 H and Zr", "atoms_like_it_with_itself": 1, "bond_lengths_ang": {"H": [0.97, 0.99], "Zr": [2.58]}, "hydrogen_bonds": ["accepted from O, 1.89 Å from the H", "donated to O, 1.73 Å from the H"], "height_over_the_clean_face's_outermost_heavy_atom_ang": 0.6, "binding_energy_eV": {"r²SCAN": 538.17, "HSE06": 538.18, "PBEsol": 538.06}, "shifts": [{"from": "the substrate's own line", "eV": {"r²SCAN": 3.51, "HSE06": 3.55, "PBEsol": 3.23}, "initial-state_part_in_r²SCAN_eV": 1.64, "final-state_part_in_r²SCAN_eV": 1.87}], "in_r²SCAN": {"bader_charge_without_and_with_the_hole_e": [-1.34, -0.89], "correction_for_the_hole's_images_already_included_eV": 2.47}}, {"line": "Zr 3d5/2", "atom": "Zr8", "which_is": "surface Zr bonded to 6 O, and to O of the species", "atoms_like_it_with_itself": 1, "bond_lengths_ang": {"O": [2.06, 2.13, 2.17, 2.18, 2.19, 2.21], "species O": [2.24]}, "height_over_the_clean_face's_outermost_heavy_atom_ang": -1.8, "binding_energy_eV": {"r²SCAN": 186.22, "HSE06": 186.26, "PBEsol": 185.9}, "shifts": [{"from": "the substrate's own line", "eV": {"r²SCAN": 0.12, "HSE06": 0.13, "PBEsol": 0.12}, "initial-state_part_in_r²SCAN_eV": 0.07, "final-state_part_in_r²SCAN_eV": 0.05}], "in_r²SCAN": {"bader_charge_without_and_with_the_hole_e": [2.65, 2.69], "correction_for_the_hole's_images_already_included_eV": 2.28}}, {"line": "Zr 3d5/2", "atom": "Zr9", "which_is": "surface Zr bonded to 8 O", "atoms_like_it_with_itself": 1, "bond_lengths_ang": {"O": "2.09 to 2.58"}, "height_over_the_clean_face's_outermost_heavy_atom_ang": -1.6, "binding_energy_eV": {"r²SCAN": 186.43, "HSE06": 186.47, "PBEsol": 186.09}, "shifts": [{"from": "the substrate's own line", "eV": {"r²SCAN": 0.33, "HSE06": 0.35, "PBEsol": 0.3}, "initial-state_part_in_r²SCAN_eV": 0.3, "final-state_part_in_r²SCAN_eV": 0.03}], "in_r²SCAN": {"bader_charge_without_and_with_the_hole_e": [2.66, 2.7], "correction_for_the_hole's_images_already_included_eV": 2.26}}], "agreement_of_the_functionals": {"shifts_whose_sign_they_agree_on": 11, "shifts_whose_sign_they_disagree_on": 0, "their_mean_span": "0.09 eV, or 8% of the shifts' mean size"}, "clean_face's_top_atoms'_binding_energies_in_r²SCAN_eV": ["O bonded to H and 2 Zr, 0.0 Å deep: 535.68", "O bonded to H and 2 Zr, 0.3 Å deep: 536.22", "Zr bonded to 7 O, 1.2 Å deep: 186.55", "O bonded to 3 Zr, 1.2 Å deep: 534.07", "Zr bonded to 6 O, 1.7 Å deep: 185.88", "O bonded to 4 Zr, 2.6 Å deep: 534.58", "Zr bonded to 7 O, 2.0 Å deep: 186.24", "O bonded to 3 Zr, 1.8 Å deep: 534.34", "O bonded to 3 Zr, 2.8 Å deep: 534.17"], "structure": {"about": "In Å, with z along the outward normal. The atoms with lines are numbered, and the rest of the species and the slab's nearest atoms follow.", "cell_ang": [[11.97, 0.0, 0.0], [-4.981, 11.115, 0.0], [0.0, 0.0, 24.0]], "atoms": ["O1 0.00 0.00 0.00", "C2 1.80 1.24 1.86", "O3 2.49 0.70 0.95", "C4 -1.90 0.40 1.37", "C5 0.40 1.20 1.96", "Zr6 2.39 0.37 -1.23", "O7 0.24 5.03 0.53", "Zr8 -0.55 -1.12 -1.86", "Zr9 0.13 6.25 -1.75", "C 2.59 1.94 2.93", "C -0.44 0.52 1.08", "H 3.25 2.67 2.47", "H 3.24 1.21 3.43", "H 1.96 2.43 3.67", "H -0.05 1.66 2.83", "H -2.12 0.58 2.43", "H -2.42 1.17 0.78", "H -2.26 -0.58 1.07", "H 0.88 4.31 0.58", "H 0.73 5.87 0.72", "H -1.12 3.78 0.11", "O -2.44 -1.70 -1.27", "O -1.85 5.70 -1.35", "O 3.46 -0.42 -2.89", "O -0.19 -3.13 -2.46", "O 0.48 4.26 -2.46", "O -1.02 8.06 -1.80", "O -1.73 0.69 -1.97", "O 0.72 0.47 -2.65", "O 1.47 -1.65 -1.20", "O -0.98 -1.20 -4.03", "O 3.87 2.01 -1.35", "O 1.35 7.83 -2.71", "O 2.25 5.73 -1.33", "O 1.35 2.32 -0.99", "O 4.18 -0.68 -0.42", "H 4.49 -0.23 0.37", "O 1.12 7.39 -0.01", "O -0.32 6.20 -4.01", "O -1.61 3.11 -0.38", "O -4.10 2.02 -1.33", "H 0.70 8.18 0.34"]}, "run_times": ["the ground state of a slab in VASP, in PBEsol and then r²SCAN and then HSE06, with its answer to a field (141 atoms): 2,700 s on 16 vCPUs (AMD EPYC).", "a core hole of a slab in VASP, in PBEsol and then r²SCAN and then HSE06, 9 runs (141 atoms): 1,671 to 3,140 s each on 16 vCPUs (AMD EPYC, Intel Xeon)."]}